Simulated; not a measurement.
{"formula": "Cs4(O2)6Cl", "space_group": "Im-3", "property": "magnetic ordering temperature, exchange couplings and magnons", "method": {"name": "r²SCAN linear response, with a classical Monte Carlo", "program": "The DFT code and UppASD 6.0.2", "known_error": "Our tests had too few crystals with such spins to give its error."}, "notes": ["These values belong to the calculated collinear order, which may well not be the real one, and another order would have others.", "The spins are turned slightly, with all the electrons free to relax, and the energy is mapped on E = −Σ J e·e over pairs of unit vectors, so a positive J favours parallel spins.", "The response is on a k-mesh of 125 points, with 182 empty bands and a smearing of 0.05 eV.", "The Curie–Weiss temperature is much rougher than an ordering temperature, and can have the wrong sign where couplings compete.", "With the same couplings, quantum spins S would have mean-field and Curie–Weiss temperatures (S + 1)/S times as large as these classical ones.", "The remaining notes are on the crystal's structure and ground state.", "r²SCAN can choose the wrong magnetic order, or give one to a crystal that really has none."], "caution": "Some of these results are doubtful; see the notes after them.", "structure": {"cell": {"a": 9.151}, "sites": [["Cs", "8c", 0.25, 0.25, 0.25], ["Cl", "2a", 0, 0, 0], ["O", "24g", 0, 0.1113, 0.4311]], "relaxed_in": "r²SCAN", "starting_structure": "a calculated one from the Alexandria database"}, "values": {"curie_temperature_K": null}, "ground_state": {"method": "r²SCAN", "program": "dft", "energy_above_hull_meV_per_atom": 56, "magnetic_order": "ferromagnetic", "kind_of_order_is_decided_in_this_method": false}, "notes_on_the_results": {"notes": ["None of the figures below is given as a value, since its spins lie on molecules or small clusters, whose atoms turn together, and the model takes each atom for a spin of its own.", "In this calculation it is an insulator. Its spins are O 0.25 μB, with what they induce around them.", "The chief couplings in meV, each with the first atom's number of such neighbours: O–O +55.8 (1 at 1.26 Å), +19.8 (1 at 2.04 Å), −9.3 (1 at 2.40 Å), −0.01 (4 at 3.63 Å), 0.00 (4 at 3.97 Å), −0.01 (4 at 5.87 Å), +0.08 (2 at 6.19 Å).", "All of one atom's couplings add up to: O +66.4 meV. The model fades them out between 7 and 14 Å, and each sum is of the faded ones, though the chief couplings are given whole.", "This order isn't quite stable in the model, but cooling it in UppASD finds nothing that is lower by a thousandth of its energy.", "In a classical Monte Carlo (UppASD) it is disordered even at a twenty-fifth of the 257 K of mean field, so no ordering temperature or magnons are given. Its couplings of over a twentieth of the strongest join the spins only into small groups. The Curie–Weiss temperature is +257 K for these classical spins.", "The remaining notes are on the crystal's structure and ground state.", "The magnetic order is undecided, since the lowest states are too close to rank with confidence.", "Where a spin is spread over several atoms, as here, the gap in r²SCAN was typically about half of HSE06's in our tests."]}, "run_times": {"this_property": ["r²SCAN single point (17 atoms, 4×4×4 k-mesh, spin-polarised, light settings): 25 s on 4 vCPUs (AMD EPYC).", "r²SCAN single point with exchange couplings (17 atoms, 5×5×5 k-mesh, spin-polarised): 7.2 min on 16 vCPUs (Intel Xeon).", "UppASD, classical Heisenberg Monte Carlo temperature scan with the model's ground state and spin waves (12 spins and 2,088 couplings per cell, supercells of some thousands of spins): 6 s on 16 vCPUs (Intel Xeon).", "Together these used 2.0 vCPU-hours."]}}